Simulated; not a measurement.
{"formula": "NaFeF6", "space_group": "P4_2nm", "property": "refractive index and optical absorption", "method": {"name": "r²SCAN+U by independent particles, moved to HSE06's gap, without excitons, local fields, phonons or spin–orbit coupling", "program": "dft", "known_error": "We have no test on magnets, and in our tests on 54 other crystals with direct gaps over 1.2 eV, it missed the refractive index measured below the gap by 3% on average."}, "notes": ["In a magnet one shift for all transitions is crude, and those within an ion's own shell, which colour many such crystals, are missing.", "The onsets share the error of HSE06's gap. In our tests on 44 magnetic insulators of 3d metals, HSE06 missed the measured gap, mostly an edge of absorption, by 0.7 eV on average, and was usually too wide.", "The remaining notes are on the crystal's structure and ground state.", "In our tests on five chlorides and bromides, the gap in r²SCAN with a U was up to 1.5 eV too narrow. We have tested no fluoride, whose gap may be several eV too narrow.", "r²SCAN+U can choose the wrong magnetic order, or give one to a crystal that really has none."], "caution": "The crystal's structure or ground state is in some doubt; see the notes after the results.", "values": {"refractive_index_at_long_wavelengths": 1.67, "electronic_permittivity": 2.8, "refractive_index_at_589_nm": 1.73, "refractive_index_at_589_nm_by_polarisation": {"across c": 1.73, "along c": 1.74}, "birefringence_at_long_wavelengths": 0.012, "birefringence_at_589_nm": 0.013, "abbe_number": 15, "onset_of_direct_absorption_at_1_per_μm_eV": 4.25, "onset_above_band_gap_eV": 0.29, "onset_of_direct_absorption_at_10_per_μm_eV": 4.66, "direct_absorption_at_589_nm_per_μm": 0, "efficiency_of_an_ideal_solar_cell_0.5_μm_thick_by_direct_absorption_percent": 0.0}, "structure": {"cell": {"a": 5.028, "c": 9.12}, "sites": [["Na", "2a", 0, 0, 0], ["Fe", "2a", 0, 0, 0.3563], ["F", "4c", 0.1725, 0.1725, 0.2185], ["F", "4c", 0.1751, 0.1751, 0.492], ["F", "4c", 0.2536, 0.2536, 0.8548]], "relaxed_in": "r²SCAN+U (U = 2.5 eV on Fe)", "starting_structure": "a calculated one, made by putting other elements into a structure from the Materials Project or the Crystallography Open Database and relaxing it with the learned potential PET-OMat"}, "ground_state": {"method": "r²SCAN+U", "program": "dft", "energy_above_hull_meV_per_atom": 13, "magnetic_order": "ferromagnetic", "kind_of_order_is_decided_in_this_method": false}, "notes_on_the_results": {"notes": ["Every transition is moved up by 1.36 eV, which makes the least direct gap 4.10 eV, as in HSE06. The band gap in HSE06 is 3.95 eV, and without a phonon or the flip of a spin nothing is absorbed between the two.", "The transition across r²SCAN+U's least direct gap, at Γ, is forbidden or nearly so: its Kane energy 2|p|²/m is under 0.01 eV. The first transition at that point whose mean Kane energy is 1 eV or more lies 0.63 eV higher.", "The polarisations' onsets lie close together: their spread, from where one reaches 1 per μm to where all do, is 0.05 eV.", "Up to 11 eV, the mean ε₂, smoothed by 0.1 eV, has peaks of 9.0 at 5.0 eV, 11 at 6.6 eV and 6.5 at 8.3 eV.", "The remaining notes are on the crystal's structure and ground state.", "The crystal lies 13 meV per atom above another structure of this formula, one from OQMD in space group R-3.", "The magnetic order is undecided, since the lowest states are too close to rank with confidence.", "The gap depends on the order: in r²SCAN+U and on the same k-points, another state, with opposed spins and no net moment, has a gap that is 0.10 eV wider."]}, "run_times": {"this_property": ["HSE06 single point with band energies (16 atoms, 32 k-points, bands at 1 k-point, spin-polarised): 39 s on 16 vCPUs (Intel Xeon).", "r²SCAN+U single point with independent-particle optics (16 atoms, 200 k-points, 130 bands, k·p interpolation between the k-points, spin-polarised): 2.4 min on 4 vCPUs (Intel Xeon).", "r²SCAN+U single point with independent-particle optics (16 atoms, 200 k-points, 1 k-point for the optics, 36 empty bands, spin-polarised): 2.1 min on 4 vCPUs (Intel Xeon).", "Together these used 28 vCPU-minutes."]}}